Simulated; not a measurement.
{"formula": "Sr2Au3ZnGe4", "space_group": "P-4m2", "property": "electron–phonon coupling and superconductivity", "method": {"name": "Harmonic phonons and their coupling to the electrons by linear response in PBEsol, with spin–orbit coupling, and then the isotropic Eliashberg equations, with an assumed μ* of 0.13, the conventional value (arXiv:cond-mat/9604124), which we take at the phonons' root mean square energy", "program": "dft", "known_error": "In our tests on 11 heavy superconductors it gave 0.4 to 3.4 times the measured transition temperatures, and typically 0.8 times."}, "notes": ["The mesh of phonons stands for a supercell 12 Å wide. The electrons' smearing of 0.4 eV, with which the phonons were calculated, can hide a weak charge-density wave. For the sums over the Fermi surface, the phonons and their coupling were interpolated onto a much denser mesh.", "Our own script gets the gap at 0 K, which is Δ and not 2Δ, from the isotropic transition by Mitrović's fit, the coherence length from that gap, and the penetration depth from λ and the plasma energy, as means over directions for a crystal without defects.", "It's in PBEsol since we don't run r²SCAN's linear response with spin–orbit coupling."], "caution": "Some of these results are doubtful; see the notes after them.", "values": {"electron_phonon_coupling_lambda": 0.59, "lambda_by_the_element_that_moves": {"Sr": 0.08, "Au": 0.26, "Zn": 0.05, "Ge": 0.2}, "three_lowest_branches_share_of_lambda_percent": 25, "most_strongly_coupled_share_of_the_zone_that_gives_half_of_lambda_percent": 39, "superconducting_temperature_K": 1.4, "superconducting_temperature_at_other_mu_star_K": {"0.10": 2.1, "0.16": 0.84}, "superconducting_temperature_anisotropic_K": 1.4, "superconducting_temperature_by_mcmillans_formula_K": 1.6, "superconducting_temperature_by_allen_and_dynes_formula_K": 1.7, "superconducting_gap_meV": 0.21, "gap_spread_percent": 23, "london_penetration_depth_nm": 56, "coherence_length_nm": 410, "sommerfeld_coefficient_with_phonon_enhancement_mJ_per_K2_per_mol_of_formula_units": 14, "states_of_both_spins_at_fermi_level_per_eV_per_atom": 0.37, "plasma_energy_eV": 4.4, "root_mean_square_fermi_speed_1e6_m_per_s": 0.65, "coupling_weighted_logarithmic_mean_phonon_energy_meV": 9.1, "coupling_weighted_root_mean_square_phonon_energy_meV": 13, "lambda_times_mean_square_phonon_energy_meV2": 96, "phonon_energy_below_which_half_of_lambda_lies_meV": 8.8, "highest_phonon_energy_meV": 26}, "structure": {"cell": {"a": 4.411, "c": 10.875}, "sites": [["Sr", "2g", 0, 0.5, 0.2473], ["Au", "1a", 0, 0, 0], ["Au", "2g", 0, 0.5, 0.6335], ["Zn", "1b", 0.5, 0.5, 0], ["Ge", "1c", 0.5, 0.5, 0.5], ["Ge", "1d", 0, 0, 0.5], ["Ge", "2g", 0, 0.5, 0.8677]], "relaxed_in": "r²SCAN", "starting_structure": "a calculated one from the Alexandria database"}, "ground_state": {"method": "r²SCAN", "program": "dft", "energy_above_hull_meV_per_atom": 13, "magnetic_order": "none"}, "notes_on_the_results": {"notes": ["The values aren't for the structure given, but for the one to which it relaxes again in PBEsol without spin–orbit coupling, where its volume is 2.1% smaller.", "The density of states is averaged over much less than 0.1 eV, and a mean over that range differs from it.", "The anisotropic transition temperature is from equations that let the gap vary over the Fermi surface, and follow the density of states away from the Fermi level. At a quarter of that temperature, the middle 90% of the states at the Fermi level have gaps of 0.19 to 0.24 meV, a spread of 23% of their mean.", "With an eighth of the points on the mesh for the Fermi surface, λ comes out within 1%, and the transition within 0.1 K. The full mesh's density of states is within 3% of the converged one. The phonons' own mesh wasn't refined. At q = (0, 0, 0.5), q = (0.5, 0, 0.5) and q = (0.5, 0.5, 0.5) in the reciprocal axes of the cell that is given, where a distortion would double the primitive cell, the phonons are merely interpolated, so an instability there could be missed."]}, "run_times": {"this_property": ["PBEsol single point, 2 runs (10 atoms): 9 s (75 k-points) and 34 s (432 k-points) on 4 vCPUs (Intel Xeon).", "PBEsol relaxation (10 atoms, 196 k-points, 6 steps): 29 s on 4 vCPUs (Intel Xeon).", "PBEsol+SOC DFPT electron–phonon coupling with its ground state, Boltzmann resistivity and Eliashberg equations (10 atoms, 216 k-points, 8-point q-mesh, 4,096-point fine k- and q-mesh): 3.1 h on 60 vCPUs (Intel Xeon).", "Together these used 189 vCPU-hours."]}}